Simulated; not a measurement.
{"formula": "KAg2PuCl6", "space_group": "R-3", "property": "electric field gradients and quadrupole couplings", "method": {"name": "r²SCAN+U (U = 1 eV on Pu)", "program": "dft", "known_error": "In our tests on 74 crystals, none a known magnet or with a U, 83 quadrupole couplings lay typically 10% from the measured ones, but small ones can be far off, and in four salts with nearly degenerate d orbitals Fe's Mössbauer splittings were mostly 1.6 to 3 times too large."}, "notes": ["The gradients are for atoms at rest. Vzz is the tensor's principal value of largest size. A coupling is the size of eQVzz/h, for the isotope's tabulated quadrupole moment Q (Stone, IAEA, INDC(NDS)-0833, 2021).", "Spin–orbit coupling is left out, which can move the gradients at and beside Pu. In our tests it moved some heavy elements' by next to nothing, and Bi's in Bi₂Se₃ by over half.", "The remaining notes are on the crystal's structure and ground state.", "With spin–orbit coupling a gap in r²SCAN+U is usually too narrow, so it needn't be nearer the real one than the gap without.", "r²SCAN+U can choose the wrong magnetic order, or give one to a crystal that really has none.", "With a U, an order of the f orbitals can distort a crystal far more than it really does."], "caution": "The crystal's structure or ground state is in some doubt; see the notes after the results.", "structure": {"cell": {"a": 7.174, "c": 19.672}, "sites": [["K", "3a", 0, 0, 0], ["Ag", "6c", 0, 0, 0.3156], ["Pu", "3b", 0, 0, 0.5], ["Cl", "18f", 0.0207, 0.3806, 0.0806]], "relaxed_in": "r²SCAN+U (U = 1 eV on Pu)", "starting_structure": "a calculated one from the Alexandria database"}, "values": {"sites": {"K": {"Vzz_1e21_V_per_m2": 0.4, "asymmetry": 0.07, "isotope": "39K", "quadrupole_coupling_size_MHz": 0.579, "highest_NQR_line_MHz": 0.29}, "Ag": {"Vzz_1e21_V_per_m2": 1.38, "asymmetry": 0.2}, "Pu": {"Vzz_1e21_V_per_m2": null}, "Cl": {"Vzz_1e21_V_per_m2": 5.35, "asymmetry": 0.28, "isotope": "35Cl", "quadrupole_coupling_size_MHz": 10.6, "highest_NQR_line_MHz": 5.35}}}, "ground_state": {"method": "r²SCAN+U", "program": "dft", "energy_above_hull_meV_per_atom": 45, "magnetic_order": "ferromagnetic", "kind_of_order_is_decided_in_this_method": false}, "notes_on_the_results": {"notes": ["In 10²¹ V/m², Vzz comes out as +11.5 (asymmetry 0.08) at Pu. That isn't given as a value, since the f shell may be partly filled, and this calculation can't be relied on for which of its orbitals are filled.", "By Löwdin's projections, Cl's p orbital along the axis of Vzz holds 1.78 electrons, and the two across it 1.87 each on average. These counts move charge from anions to cations, so they compare only between sites with like neighbours, and to about 0.03 electron. In our tests an imbalance of under 0.2 electron followed the gradient poorly.", "The gradients are those of the magnetic state, whose order, uneven filling of the orbitals or slight distortion can give a site a gradient or an asymmetry that the structure's symmetry forbids. Where it makes a site's atoms differ, the largest is given. Vzz runs from +4.79 to +5.35 at Cl. An NQR line leaves out the hyperfine field of that order, which would split it.", "The remaining notes are on the crystal's structure and ground state.", "The crystal's relaxation moved far from the starting structure.", "The crystal's relaxation began in space group R3 with 10 atoms in the primitive cell, and ended within 0.03 Å of the higher symmetry of space group R-3.", "The ground state's moments on plutonium are the spins alone, without the orbital moments that spin–orbit coupling brings. The real moments on plutonium, and their order, may be quite different, or they may vanish.", "The magnetic order is undecided, since the lowest states are too close to rank with confidence. The spins lie 7.2 Å or more apart and hardly couple, so they would be paramagnetic at all but the lowest temperatures.", "An order of the f orbitals strains the crystal by up to 0.4% and shifts atoms by up to 0.01 Å, which is averaged out in the structure that is given.", "The electrons with a U may settle in several states, and this is the lowest that a search found in this cell."]}, "run_times": {"this_property": ["r²SCAN+U single point with electric field gradients (10 atoms, 144 k-points, spin-polarised): 99 s on 16 vCPUs (Intel Xeon).", "r²SCAN+U single point (10 atoms, 144 k-points, spin-polarised): 2.4 min on 16 vCPUs (Intel Xeon).", "Together these used 64 vCPU-minutes."]}}